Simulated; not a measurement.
{"formula": "PdF3", "space_group": "P321", "property": "phonon spectrum", "method": {"name": "harmonic phonons by finite displacements in r²SCAN", "program": "The DFT code for the forces and phonopy 4.13 for the interpolation, with our own scripts for the force constants and sums", "known_error": "In our tests on crystals that r²SCAN makes magnetic metals, the highest optical frequency at Γ, without any longitudinal shift, was typically 4% from the measured one and at worst 19% (12 crystals), but it gave a stable ferromagnet (hcp Co) a large imaginary mode in two programs."}, "notes": ["The force constants are from frozen waves at 4 distinct wavevectors, on a superlattice that is at least 10 Å across. The softest waves were calculated again with more k-points.", "The electrons are smeared by 0.15 eV, which weakens any anomaly that comes from the Fermi surface.", "The sums over the modes are given whether or not the crystal survives to each temperature, and leave out anharmonicity, thermal expansion, the electrons' part and the spins' part.", "The forces are those of its calculated ferrimagnetic order at 0 K.", "The k-points can move a metal's low modes far: in our tests a denser mesh raised one by half in one metal, and made a large imaginary one real in another.", "The spectrum is that of this magnetic state, and weak moments that the real metal lacks could hide an instability.", "An instability that the Fermi surface causes between the calculated wavevectors could be missed, as could a weak one to a uniform strain.", "The Debye temperature is that of a Debye spectrum with the same mean frequency, and can lie far from the usual one, which rests on the sound waves.", "Wavevectors q are in the reciprocal axes of the conventional cell.", "The remaining notes are on the crystal's structure and ground state.", "A real form can lie above another if it is made at high pressure or temperature. DFT can also misrank two forms, as r²SCAN puts rutile above anatase, and hcp Co above bcc.", "Without a U, r²SCAN can turn an insulating oxide or halide with moments into a metal.", "r²SCAN can give a metal moments that are too large, or that the real one lacks, and can choose the wrong order."], "caution": "Some of these results are doubtful; see the notes after them.", "values": {"has_imaginary_modes": false, "highest_frequency_cm-1": 571, "optical_frequencies_at_gamma_cm-1": [88, 88, 108, 108, 131, 153, 153, 174, 185, 185, 187, 190, 205, 205, 223, 237, 242, 242, 274, 274, 275, 326, 339, 339, 361, 361, 366, 471, 471, 533, 542, 542, 548], "frequencies_at_zone_boundary_cm-1": {"A": [25, 25, 68, 68, 81, 99, 101, 101, 152, 152, 152, 166, 192, 192, 204, 204, 211, 221, 233, 233, 248, 252, 262, 262, 333, 344, 344, 364, 366, 366, 438, 438, 467, 542, 542, 567], "M": [46, 55, 67, 94, 98, 108, 110, 128, 142, 152, 157, 162, 176, 193, 194, 199, 204, 225, 225, 233, 245, 252, 258, 274, 324, 333, 351, 361, 362, 380, 447, 453, 487, 537, 547, 557], "L": [57, 67, 80, 89, 92, 103, 118, 133, 140, 143, 149, 166, 174, 190, 203, 204, 220, 223, 230, 232, 237, 250, 271, 276, 322, 337, 346, 359, 360, 371, 450, 483, 500, 540, 545, 550]}, "dispersion_cm-1": {"(ζ, 0, 0)": {"ζ = 0": [0, 0, 0, 88, 88, 108, 108, 131, 153, 153, 174, 185, 185, 187, 190, 205, 205, 223, 237, 242, 242, 274, 274, 275, 326, 339, 339, 361, 361, 366, 471, 471, 533, 542, 542, 548], "ζ = 1/4*": [30, 38, 61, 83, 92, 109, 112, 130, 140, 151, 171, 177, 180, 189, 194, 202, 203, 222, 232, 238, 246, 254, 266, 270, 325, 338, 343, 365, 367, 382, 455, 464, 481, 540, 549, 569], "ζ = 1/2": [46, 55, 67, 94, 98, 108, 110, 128, 142, 152, 157, 162, 176, 193, 194, 199, 204, 225, 225, 233, 245, 252, 258, 274, 324, 333, 351, 361, 362, 380, 447, 453, 487, 537, 547, 557]}, "(ζ, ζ, 0)": {"ζ = 0": [0, 0, 0, 88, 88, 108, 108, 131, 153, 153, 174, 185, 185, 187, 190, 205, 205, 223, 237, 242, 242, 274, 274, 275, 326, 339, 339, 361, 361, 366, 471, 471, 533, 542, 542, 548], "ζ = 1/3*": [63, 63, 67, 86, 103, 103, 126, 126, 126, 152, 152, 157, 185, 190, 190, 208, 208, 211, 230, 232, 232, 266, 266, 289, 322, 322, 346, 360, 360, 361, 471, 471, 492, 533, 537, 537], "ζ = 1/2": [46, 55, 67, 94, 98, 108, 110, 128, 142, 152, 157, 162, 176, 193, 194, 199, 204, 225, 225, 233, 245, 252, 258, 274, 324, 333, 351, 361, 362, 380, 447, 453, 487, 537, 547, 557]}, "(0, 0, ζ)": {"ζ = 0": [0, 0, 0, 88, 88, 108, 108, 131, 153, 153, 174, 185, 185, 187, 190, 205, 205, 223, 237, 242, 242, 274, 274, 275, 326, 339, 339, 361, 361, 366, 471, 471, 533, 542, 542, 548], "ζ = 1/4*": [12, 23, 46, 62, 86, 106, 115, 120, 142, 156, 167, 172, 188, 193, 200, 200, 205, 230, 231, 234, 251, 258, 267, 272, 329, 340, 343, 361, 364, 364, 450, 460, 495, 536, 548, 563], "ζ = 1/2": [25, 25, 68, 68, 81, 99, 101, 101, 152, 152, 152, 166, 192, 192, 204, 204, 211, 221, 233, 233, 248, 252, 262, 262, 333, 344, 344, 364, 366, 366, 438, 438, 467, 542, 542, 567]}}, "density_of_states": {"bin_width_cm-1": 40, "percent_of_modes": [2, 7, 11, 10, 12, 14, 11, 0, 10, 6, 0, 6, 2, 7, 1]}, "mean_frequency_cm-1": 254, "mean_frequency_by_element_cm-1": {"Pd": 215, "F": 268}, "debye_temperature_of_the_mean_frequency_K": 488, "widest_gap_cm-1": 55, "branch_groups": [{"branches": 24, "range_cm-1": [0, 289], "kinetic_energy_percent": {"F": 71, "Pd": 29}}, {"branches": 6, "range_cm-1": [319, 382], "kinetic_energy_percent": {"F": 88, "Pd": 12}}, {"branches": 6, "range_cm-1": [437, 571], "kinetic_energy_percent": {"F": 78, "Pd": 22}}], "zero_point_energy_meV_per_atom": 47.3, "vibrational_free_energy_meV_per_atom": {"50 K": 47, "100 K": 44, "200 K": 30, "298 K": 7, "600 K": -103, "1000 K": -307}, "vibrational_entropy_J_per_K_mol_atoms": {"50 K": 2.6, "100 K": 8.0, "200 K": 18.4, "298 K": 26.5, "600 K": 42.5, "1000 K": 54.9}, "isochoric_heat_capacity_J_per_K_mol_atoms": {"50 K": 4.7, "100 K": 11.3, "200 K": 18.6, "298 K": 21.5, "600 K": 24.0, "1000 K": 24.6}, "isochoric_specific_heat_at_298_K_J_per_g_K": 0.526, "mean_on_site_force_constant_N_per_m": {"Pd": 424, "F": 102}, "rms_displacement_along_one_axis_at_298_K_Å": null, "rms_displacement_along_one_axis_at_0_K_Å": null, "rms_displacement_by_axis_at_298_K_Å": null}, "structure": {"cell": {"a": 5.213, "c": 7.256}, "sites": [["Pd", "1a", 0, 0, 0], ["Pd", "2d", "1/3", "2/3", 0.3424], ["F", "3f", 0.6252, 0, 0.5], ["F", "6g", 0.0641, 0.3406, 0.1847]], "relaxed_in": "r²SCAN", "starting_structure": "a calculated one from the Materials Project"}, "ground_state": {"method": "r²SCAN", "program": "dft", "energy_above_hull_meV_per_atom": 69, "magnetic_order": "ferrimagnetic"}, "notes_on_the_results": {"notes": ["No mode is imaginary at the wavevectors that were calculated. Between them the interpolation dips to 14i cm⁻¹ in a few modes, which is probably its own error. Calculated directly at q = (0, 1/6, 1/6), where it gave 14i, the lowest mode is 22 cm⁻¹.", "The zone's boundary is listed only where a wave doubles the cell. The softest mode there has 61% of its kinetic energy on F and 39% on Pd, and moves the atoms mostly perpendicular to c. F moves furthest.", "The displacements are unsettled and may be far off, and the sums at 50 to 200 K are less sure than the rest, since they rest on the longest waves, which the interpolation makes too soft.", "It's calculated as a metal, without LO–TO splitting, so if the real crystal has a gap, the top of each band of modes may be too low.", "The dispersion's lines are in the reciprocal axes of the conventional cell, and run from Γ up to the wave that doubles the primitive cell. A point with * is interpolated, which is least sure for the lowest branches, and can make a real mode imaginary. Here the interpolation may well make the lowest modes too soft.", "The remaining notes are on the crystal's structure and ground state.", "The crystal lies 69 meV per atom above another structure of this formula, one from our own calculations in space group R-3.", "The Pd ions lie on a symmetry axis and, by a rough count from the net moment, may have their d level partly filled. Uniform strains that split it led to no clearly lower state, but no run started from a Jahn–Teller distortion that alternates from ion to ion. So r²SCAN could have missed a gap that needs such a distortion, or an order of the orbitals or charges."]}, "run_times": {"this_property": ["r²SCAN single point, 105 runs (spin-polarised): from 37 s (12 atoms, 480 k-points) to 16 min (72 atoms, 80 k-points) on 16 vCPUs, summing to 6.4 h.", "phonopy, phonon spectrum and thermal properties from given force constants (12 atoms): 2 s on 4 vCPUs (AMD EPYC).", "phonopy, phonon density of states from given force constants (12 atoms): 2 s on 4 vCPUs (AMD EPYC).", "phonopy, phonon dispersion from given force constants (12 atoms): 2 s on 4 vCPUs (AMD EPYC).", "Together these used 102 vCPU-hours."]}}